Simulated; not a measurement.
{"formula": "Ge(SO3)2", "space_group": "P2_1/c", "property": "Seebeck coefficient against doping and temperature", "of": {"carriers": "electrons"}, "method": {"name": "Boltzmann equation at a constant relaxation time, on r²SCAN's bands with spin–orbit coupling", "program": "The DFT code and BoltzTraP2 26.3.1", "known_error": "In our only tests with gaps over 1 eV in r²SCAN, on three oxides and TiCoSb, whose gaps reach 2.2 eV, it fell short of all 14 measured coefficients, typically by a third."}, "notes": ["BoltzTraP2 interpolated the bands from 207 k-points that symmetry leaves distinct, and misses further points near the edges by about 2 meV.", "Each mass is that of one parabolic band with as many electrons and the same conductivity or Seebeck coefficient.", "The values without an axis are for grains of all orientations side by side. In so low a symmetry the axes are the conductivity's principal ones, which are found anew at each doping and temperature.", "While one sign of carrier conducts, the coefficient depends on how the relaxation time changes with energy, and not on its length. The second set of values has scattering in proportion to the density of states, which in doped crystals missed measurements by more, nearly always falling short, and sometimes had the wrong sign.", "The highest power factor is sought among the dopings of 10¹⁷ to 10²¹ per cm³ that give the coefficient the carriers' own sign, and leave the Fermi level within 0.5 eV of the gap.", "Doping only moves the Fermi level in the static crystal's bands, which is crude at 10²¹ per cm³. Phonon drag and polarons are left out, and whether the crystal can be so doped or so heated isn't calculated.", "The remaining notes are on the crystal's structure and ground state.", "The gap in r²SCAN is typically 20 to 30% too narrow, by our tests."], "caution": "Some of these results are doubtful; see the notes after them.", "values": {"net_doping_per_cm3": [1e+18, 1e+19, 1e+20, 1e+21], "seebeck_coefficient_microvolt_per_K": {"300 K": [-438, -244, -86, null], "600 K": [-528, -331, -150, null], "900 K": [-581, -384, -195, -60]}, "seebeck_coefficient_with_scattering_by_density_of_states_microvolt_per_K": {"300 K": [-388, -200, -59, null], "600 K": [-480, -284, -111, null], "900 K": [-532, -335, -151, -30]}, "seebeck_coefficient_by_axis_microvolt_per_K": {"best conducting": {"300 K": [-438, -244, -86, null], "600 K": [-528, -331, -150, null], "900 K": [-581, -384, -195, -60]}, "second": {"300 K": [-438, -244, -86, null], "600 K": [-528, -331, -150, null], "900 K": [-580, -383, -194, -61]}, "third": {"300 K": [-438, -245, -86, null], "600 K": [-528, -332, -150, null], "900 K": [-581, -384, -195, -60]}}, "conductivity_over_relaxation_time_1e18_per_ohm_m_s": {"300 K": [0.043, 0.43, 4.2, null], "600 K": [0.042, 0.42, 4.2, null], "900 K": [0.041, 0.41, 4.1, 35]}, "conductivity_over_relaxation_time_by_axis_1e18_per_ohm_m_s": {"best conducting": {"300 K": [0.052, 0.52, 5.1, null], "600 K": [0.051, 0.51, 5.0, null], "900 K": [0.05, 0.5, 4.9, 43]}, "second": {"300 K": [0.04, 0.4, 3.9, null], "600 K": [0.039, 0.39, 3.8, null], "900 K": [0.038, 0.38, 3.8, 33]}, "third": {"300 K": [0.037, 0.37, 3.7, null], "600 K": [0.037, 0.37, 3.6, null], "900 K": [0.036, 0.36, 3.5, 31]}}, "fermi_level_above_the_conduction_band_bottom_eV": {"300 K": [-0.07, 0.0, 0.11, null], "600 K": [-0.19, -0.06, 0.1, null], "900 K": [-0.33, -0.15, 0.06, 0.5]}, "conductivity_mass_in_electron_masses": {"300 K": [0.65, 0.65, 0.67, null], "600 K": [0.67, 0.67, 0.68, null], "900 K": [0.68, 0.68, 0.69, 0.8]}, "seebeck_mass_in_electron_masses": {"300 K": [0.65, 0.65, 0.65, null], "600 K": [0.65, 0.65, 0.66, null], "900 K": [0.66, 0.66, 0.66, 0.68]}, "highest_power_factor_over_relaxation_time_1e10_W_per_m_K2_s": {"300 K": 3.4, "600 K": 9.4, "900 K": 17}, "doping_at_that_power_factor_per_cm3": {"300 K": 5e+19, "600 K": 1e+20, "900 K": 2e+20}, "seebeck_coefficient_at_that_power_factor_microvolt_per_K": {"300 K": -131, "600 K": -134, "900 K": -137}, "gap_of_these_bands_eV": 3.97}, "structure": {"cell": {"a": 4.907, "b": 6.643, "c": 8.67, "beta": 123.88}, "sites": [["Ge", "2a", 0, 0, 0], ["S", "4e", 0.32, 0.1866, 0.8086], ["O", "4e", 0.206, 0.0934, 0.2457], ["O", "4e", 0.2771, 0.1717, 0.9733], ["O", "4e", 0.3035, 0.7152, 0.5857]], "relaxed_in": "r²SCAN", "starting_structure": "a guess, made by putting other elements into another crystal's structure, and relaxing or resizing it with learned potentials"}, "ground_state": {"method": "r²SCAN", "program": "dft", "energy_above_hull_meV_per_atom": 32, "magnetic_order": "none"}, "notes_on_the_results": {"notes": ["The bands have a gap of 3.97 eV, against a gap of 3.97 eV without spin–orbit coupling.", "Within 0.3 eV of their bottom, the conduction bands have minima at Γ (one valley).", "A null Seebeck coefficient at one doping is where the Fermi level would lie over 0.5 eV beyond the gap, which wasn't calculated."]}, "run_times": {"this_property": ["r²SCAN+SOC single point with band energies, 3 runs (18 atoms, 48 k-points): from 13 s (bands at 53 k-points) to 29 s (bands at 146 k-points) on 16 vCPUs (AMD EPYC), summing to 56 s.", "BoltzTraP2, band interpolation and Boltzmann transport (18 atoms, 10 bands, 207 irreducible k-points): 4 s on 4 vCPUs (Intel Xeon).", "BoltzTraP2, band interpolation and search for valleys (18 atoms, 10 bands, 207 irreducible k-points): 2 s on 4 vCPUs (Intel Xeon).", "Together these used 15 vCPU-minutes."]}}